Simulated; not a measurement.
{"formula": "KMgIrCl6", "space_group": "P-31c", "property": "band gap", "method": {"name": "HSE06, without phonons or spin–orbit coupling, but for the values that name the coupling", "program": "dft", "known_error": "We have no test on such crystals, and in our tests on nine compounds of Pd, Pt or Ir without moments, none an oxide, fluoride or chloride, HSE06 missed the measured gap by 0.3 eV on average, either way."}, "notes": ["If this gap lies between the filled and the empty d levels of Ir, excitations within that shell can absorb light far below it.", "HSE06's band edges were sought on its k-mesh, at points where the ground state's bands lie at or near their edges, and where its own levels pointed to a narrower gap. So a place that symmetry doesn't fix is usually taken from those bands, and is only rough.", "The change that spin–orbit coupling makes to the gap is from HSE06 made self-consistent with it.", "Coordinates of k are in the reciprocal axes of the conventional cell."], "structure": {"cell": {"a": 6.256, "c": 13.751}, "sites": [["K", "2b", 0, 0, 0], ["Mg", "2c", "1/3", "2/3", 0.25], ["Ir", "2d", "2/3", "1/3", 0.25], ["Cl", "12i", 0.0166, 0.37, 0.651]], "relaxed_in": "r²SCAN+rVV10", "starting_structure": "a calculated one from the Alexandria database"}, "values": {"band_gap_eV": 3.9, "gap_type": "indirect, but nearly direct", "valence_top_at": "near k = (0.49, 0, 0.27)", "conduction_bottom_at": "near k = (0.25, 0.25, 0)", "least_direct_gap_eV": 3.92, "least_direct_gap_at": "M", "band_gap_with_spin_orbit_eV": 3.75, "gap_type_with_spin_orbit": "direct, or nearly so", "least_direct_gap_with_spin_orbit_eV": 3.75}, "ground_state": {"method": "r²SCAN+rVV10", "program": "dft", "energy_above_hull_meV_per_atom": 26, "band_gap_eV": 2.66, "band_gap_with_spin_orbit_eV": 2.49, "magnetic_order": "none"}, "run_times": {"this_property": ["HSE06 single point with band energies, 2 runs (18 atoms, bands at 3 k-points): 30 s (12 k-points) and 54 s (32 k-points) on 16 vCPUs (Intel Xeon).", "HSE06+SOC single point with band energies (18 atoms, 12 k-points, bands at 3 k-points): 6.0 min on 32 vCPUs (Intel Xeon).", "Together these used 3.6 vCPU-hours."]}}